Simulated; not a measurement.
{"fragment": "AlCl", "formula": "AlCl", "face": "θ-CuAl₂(001)", "about": "Part of a network of reactions for the thermal atomic layer deposition of CuAl2 on itself. The slab was cut from the crystal at rev-vdW-DF2's lattice (a = 6.044, c = 4.870 Å), and is 7.1 Å thick, with its lowest 55% of atoms held and Al outermost. In rev-vdW-DF2 it had the lowest surface energy of 29 endings of 9 low-index faces that aren't polar, each in its smallest cell, at chemical potentials midway between those of the film's equilibria with its two neighbouring solids. In rev-vdW-DF2's tests of this slab with Cl, CO and an adatom, a finer k-mesh than the energies' moved an energy of adsorption by up to 0.07 eV (5.8%), a wider cell (where the site was the same) by 0.02 eV (1.8%), and more held layers by 0.10 eV (8.0%), where the percentages are of those energies' mean size. The film is taken to be this form of the crystal, though it may grow in another, or be amorphous.", "method": "Plane-wave PAW DFT. rev-vdW-DF2 made the structures and vibrations, from starts that learned potentials proposed, and r²SCAN+rVV10, optB88-vdW and RPBE are single points on those structures. optB88-vdW is close kin to rev-vdW-DF2, so their agreement shows little, and RPBE has no dispersion, so it binds large fragments too weakly. A star marks what is adsorbed. Each fragment is alone in its cell on a clean face, where a film that grows is crowded and rough. Energies are electronic, with no zero-point energy unless they say so. The slab is Al64Cu24, with its lowest 48 atoms held, in a cell of 1.46 nm² by 25 Å, with a dipole correction. Its k-mesh is 3×3 for structures and 3×3 for energies, which are extrapolated from a Gaussian smearing of 0.2 eV. Each energy had a search for lower electronic states. rev-vdW-DF2's also tested for a magnet, and the other methods have spin only where it found one. Free molecules and solids were relaxed in rev-vdW-DF2 too, in cells and meshes of their own, and each method has one cutoff for them and the slab. Atoms count as bonded within 1.22 times the sum of their covalent radii plus 0.1 Å, and hollows of different stacking aren't told apart. Wavenumbers are with the slab held still, so by the reduced mass the stretch of a bond to one of its atoms is too low, by up to about half where that atom is much the lighter.", "search": "The learned potential PET-MAD relaxed 40 starts, which were made by docking it at random sites. It then tried 16 changes to the lowest. Another learned potential relaxed 48 more starts. DFT relaxed 5 of the proposed structures.", "known_errors": ["Against 9 binding energies of H, O and small molecules on Ru, Rh and Ir, derived from measurements, the mean absolute error was 0.33 eV (29% of the mean size) in rev-vdW-DF2, 0.49 (43%) in r²SCAN+rVV10, 0.33 (29%) in optB88-vdW and 0.29 (25%) in RPBE. In rev-vdW-DF2, all of them were too strong. RPBE's error is mostly that of NH₃ and two alkanes, which it binds too weakly or not at all. In rev-vdW-DF2, 7 differences between them of over 0.2 eV (0.61 on average) were 25% off, and 100% had the right sign. So rev-vdW-DF2 missed our pass mark (0.2 eV and 25%, with differences under 50% off and 85% right in sign). Trends between faces are barely tested. No measured case had a halogen, a precursor or a large ligand, or was on Mo or a compound.", "In all 26 whole reactions that were checked against tabulated enthalpies (of metal halides, carbonyls and RuO₄), all four methods put the way from the gaseous precursor to the film too far uphill, by a mean 1.6 to 1.9 eV a molecule (47% to 57% of the mean size). Their spread doesn't show this error, and how it's shared among the steps is unknown.", "A random 75 early fragments were searched again, about three times as hard and from another seed. In rev-vdW-DF2 that found a state over 0.1 eV lower (3% of a mean formation energy) in 6 of them, by at most 0.8 eV. The larger ones among them had had about 50 to 65 starts on PET-MAD, where later ones have 112."], "adsorption_energy_eV": {"reaction": "AlCl(g) → AlCl*", "rev-vdW-DF2": -1.69, "r²SCAN+rVV10": -2.0, "optB88-vdW": -1.64, "RPBE": -1.33, "range": "0.67 eV, 40% of their mean size (0.36 eV without RPBE)", "signs": "agree"}, "formation_energy_eV": {"reaction": "Al(solid) + HCl(g) → AlCl* + 0.5 H2(g)", "rev-vdW-DF2": -1.3, "r²SCAN+rVV10": -1.23, "optB88-vdW": -1.44, "RPBE": -0.99, "range": "0.45 eV, 36% of their mean size (0.21 eV without RPBE)", "signs": "agree"}, "desorption": {"about": "Whole, by detailed balance with an ideal gas, assuming that every collision sticks with no barrier, on 15 sites a nm². It may react sooner. The adsorbate's atoms vibrate harmonically on a rigid slab, with imaginary modes and those under 50 cm⁻¹ raised to that, which understates the entropy of what is loosely bound.", "°C": [200, 300, 400], "rev-vdW-DF2_zero_point_change_on_adsorbing_eV": 0.03, "free_energy_of_adsorption_at_10_Pa_eV": {"rev-vdW-DF2": [-0.5, -0.27, -0.03], "r²SCAN+rVV10": [-0.81, -0.57, -0.34], "optB88-vdW": [-0.45, -0.21, 0.02], "RPBE": [-0.14, 0.1, 0.33]}, "log10_rate_constant_per_s": {"rev-vdW-DF2": [-1.4, 1.6, 3.7], "r²SCAN+rVV10": [-4.6, -1.0, 1.4], "optB88-vdW": [-0.8, 2.1, 4.1], "RPBE": [2.5, 4.8, 6.4], "range": [7.1, 5.8, 5.0], "range_without_RPBE": [3.8, 3.1, 2.7]}}, "in_rev-vdW-DF2": {"bonded": "Al to 4 Al and 1 Cu; Cl to 1 Al", "bonds_to_the_slab_Å": {"Al1–Cu(s)": [2.62], "Al1–Al(s)": [2.69, 2.71, 2.73, 2.92], "Cl2–Al(s)": [2.38]}, "own_bonds_Å": {"Al1–Cl2": 2.41}, "bader_charge_e": -0.38, "bader_charges_e": {"Al1": 0.52, "Cl2": -0.89}, "work_function_eV": {"clean": 4.06, "with_it": 4.27}, "d_band_centre_of_the_bonded_atoms_when_clean_eV": -3.8, "largest_move_of_a_slab_atom_Å": 0.28, "wavenumbers_cm-1": "76 91 152 165 181 289", "poses_and_their_eV_above_it_on_the_structures_mesh": [["Al to 4 Al and 1 Cu; Cl to 1 Al", 0.0], ["Al to 4 Al and 1 Cu", 0.08], ["Al to 3 Al", 0.12]], "structure_Å": "Al1 0.00 0.00 1.64; Cl2 1.84 -1.29 2.51; Cu(s) 0.21 -0.08 -0.97; Al(s) 1.22 1.96 0.23; Al(s) 2.30 -1.06 0.19; Al(s) -2.00 0.92 0.10; Al(s) -0.91 -2.12 0.19"}, "run_times": ["a search for a fragment's poses with the learned potential PET-MAD (90 atoms): 141 s on 16 vCPUs (AMD EPYC).", "relaxations with a learned potential, and not DFT (90 atoms): 7 s on one shared H100.", "rev-vdW-DF2 relaxation of a slab, 6 runs (88 to 90 atoms): 45 to 215 s each on 16 vCPUs (AMD EPYC).", "rev-vdW-DF2 single point on a slab, with a search for lower electronic states, 4 runs (88 to 90 atoms): 29 to 384 s each on 16 vCPUs (AMD EPYC).", "r²SCAN+rVV10 single point on a slab, with a search for lower electronic states, 2 runs (88 to 90 atoms): 112 to 133 s each on 16 vCPUs (AMD EPYC).", "optB88-vdW single point on a slab, with a search for lower electronic states, 2 runs (88 to 90 atoms): 32 to 52 s each on 16 vCPUs (AMD EPYC).", "RPBE single point on a slab, with a search for lower electronic states, 2 runs (88 to 90 atoms): 34 to 40 s each on 16 vCPUs (AMD EPYC).", "rev-vdW-DF2 force constants of an adsorbate by finite differences in the DFT code (90 atoms): 313 s on 16 vCPUs (AMD EPYC)."]}